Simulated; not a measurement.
{"property": "capture of carriers at a defect's level", "host": "α-Al₂O₃", "formula": "Al2O3", "space_group": "R-3c", "defect": "an interstitial Pt", "symbol": "Pt_i", "level": "(+2/+1)", "series": ["Capture at the levels of Pt_i in α-Al₂O₃", "Capture at the (+2/+1) level of Pt_i in α-Al₂O₃, alone and with a neighbouring defect", "Capture at the (+2/+1) level of interstitials in α-Al₂O₃", "Capture at the (+2/+1) level of interstitial Pt, in several hosts"], "method": "Every value is calculated by DFT, and not measured, in our plane-wave PAW DFT code. Each is under its method's name: the screened hybrid HSE06; DD-r²SCAN, which is r²SCAN with a share of 1/ε∞ = 0.322 of unscreened exact exchange; the middle-range hybrid HISS; or plain r²SCAN, whose gap is too narrow. The cell has 190 sites, on r²SCAN's lattice, with one mean-value k-point and smooth cutoffs centred on 510 eV (HSE06 and HISS) and 570 eV (DD-r²SCAN and r²SCAN). Each charge's start came from a search of many sites, shapes and spins in r²SCAN and HSE06. HSE06 relaxed those starts. To find two states that a downhill path joins, one charge's structure is then given the other charge and relaxed. Each method relaxed both states at those spins, and followed each along the line through the minima, with closed shells kept unpolarised. Lower electronic states were searched for at both minima's structures, and not at the other points. The points take a looser SCF tolerance than the default, which moved a test's energy by under 0.2 meV. Where the carrier leaves its orbital on the defect, the difference of the two curves is extended as a straight line. Levels have Kumagai and Oba's correction (Phys. Rev. B 89, 195205), and count from that method's own band edges. The ions beyond the cell are added, as a second vibration that a point charge displaces, to the relaxation energies, Huang–Rhys factors, light, barriers and cross-sections. Cross-sections follow Alkauskas, Yan and Van de Walle (Phys. Rev. B 90, 075202), on each method's anharmonic curves. All take HSE06's electron–phonon coupling with the bands within 26 meV of the edge, uncorrected for the cell's charge, and a point charge's Sommerfeld factor at HSE06's harmonic mean mass. That analysis is by our own code. There is no spin–orbit coupling, dispersion term, vibrational entropy or narrowing of the gap by vibrations.", "lab_check": {"result": "This kind missed most of the marks that were set before it was compared with measurements. Only its levels passed. The figures are HSE06's, mostly for Si, Ge and GaN, and no gate oxide or silicon nitride was checked.", "levels": "Passed in HSE06 and DD-r²SCAN, and missed in the other two. 55 of 57 were found, and missed by 0.13 eV on average (10% of the gap), and by up to 0.67. DD-r²SCAN's missed by 0.13, HISS's by 0.18 and r²SCAN's by 0.28. Differences within a host missed by 0.14 eV, which is 90% of their mean size, though those over 0.2 eV had the right sign in 93% of pairs. The only three in oxides (Ga₂O₃ and ZnO) were all about 0.4 eV too shallow (34 to 71% of their depth). HSE06's gaps of GaN and AlN are 8% too narrow, and the other hybrids' 5 to 16% too wide. Oxides' gaps may be further off.", "relaxation_energies": "Missed. 20 were too large by 0.17 eV on average (53% of the measured mean), as an offset and not a factor, and the other hybrids' were larger still. In GaN about 0.07 eV of that comes from how the measured ones are defined. Changes within a host were good to 28%, and those over 0.1 eV had the right sign in 96% of pairs. Ten phonon energies were 37% too low, largely as they leave out the ions beyond the cell.", "light": "Missed. All 16 energies were too low, by 0.45 eV on average (17%; DD-r²SCAN's missed by 12% and HISS's by 11%) and by up to 1.3 in ZnO, though changes over 0.2 eV within a host all had the right sign. Ten widths in GaN were within 11% on average, but their order was unreliable.", "cross_sections": "Missed badly. 30 of 44 got a value. The 16 that release under three times their relaxation energy were off by a median factor of 10, and by up to 10⁵. The other 14 were off by a median factor of about 6,000, and by up to 10¹⁰ or more, nearly all too low, as were all 7 at attractive centres.", "barriers": "Missed. The cross-sections' own had a value for only 11, which missed by 0.02 eV on average, or as much as their size. Of the 16 classical barriers on the curves, 8 were under 0.1 eV, and the rest were 0.12 to 2.3 eV. So a high barrier or a small cross-section here doesn't show that the real capture is slow."}, "known_error": "A random sample, of 69 levels of 25 defects, was repeated in HSE06 in a cell about twice as large, at one k-point. In gaps over 2 eV the levels moved by 0.3% of the gap on average, the relaxation energies by 1.5% of their mean and the barriers by 5% of theirs. In narrower gaps those were 1.3%, 7% and 27%, the last mostly in a few cases. Cross-sections typically moved under twofold, but at worst by over 10⁵ (in Ge). By the later, fuller set of those repeats, about one in nine distances between the minima, and one in seven Huang–Rhys factors, moved by 10% or more. Searching 26 crossings in all coordinates changed their barriers by about 20% of their mean, and lowered 5 by over 0.1 eV. In a small cell, VASP's HSE06 repeated 172 sums of the two relaxation energies to 0.3% of their mean in the wider gaps, and to 0.5% in the narrower. In one more it ended in another electronic state, and was 55% higher. A barrier that rests on an extended curve is rough. Searching 47 defects again, with three times the random moves, found a state that was over 0.1 eV lower at 5 of their 154 stable charges (3%), all in oxides.", "definitions": "Q is the mass-weighted distance along the straight line from the higher charge's minimum (x = 0) to the lower's (x = 1). A charge's relaxation energy is its energy at the other's structure above its own minimum. Its phonon energy is from the cell's curvature along Q about that minimum, and its Huang–Rhys factor counts the phonons in its relaxation. A barrier on the curves is the least classical energy at which the two states meet, with the carrier at its band's edge. Tunnelling or a crossing off the line can make a real activation energy far lower, and a repulsive centre's field adds to it. Marcus's is (released − λ)²/4λ, for the mean relaxation energy λ, where the two are within twofold. A capture is inverted if it releases more than the final charge's relaxation energy. Light's energies are vertical ones, between the level and that band's edge. They're given where they lie in the gap and both charges keep the carrier on the defect, and don't show that it glows. A width is at half height, for a Gaussian. It takes one vibration along the line for all those in the cell, and so is narrower than they would give wherever soft and stiff ones both take part. A cross-section is for direct capture by many phonons alone, into one final structure, and is the coefficient over √(3kT/m), with the density-of-states mass. It leaves out capture through excited or hydrogen-like states, other vibrations, Auger capture and light, so a real one can be far larger. The carrier is taken to be in its band, though many oxides trap holes by themselves. A host's atom between the sites, with an empty site beside it, has sometimes just swung aside by about 1 Å, with its bonds whole. A small v is a vacancy.", "notes_with_values_in_HSE06_unless_they_name_another_method": ["Some of these results are doubtful; see the notes after them."], "band_gap_eV": {"HSE06": 8.11, "DD-r²SCAN": 10.15, "HISS": 9.45, "r²SCAN": 7.15}, "level_above_valence_band_eV": {"HSE06": 3.82, "DD-r²SCAN": 4.77, "HISS": 4.52, "r²SCAN": 2.96}, "distance_between_the_minima_u½Å": {"HSE06": 6.32, "DD-r²SCAN": 6.5, "HISS": 6.47, "r²SCAN": 5.53}, "longest_move_of_an_atom_Å": {"HSE06": 0.39, "DD-r²SCAN": 0.4, "HISS": 0.4, "r²SCAN": 0.34}, "part_of_each_relaxation_energy_from_ions_beyond_the_cell_eV": 0.39, "states": [{"charge": 2, "net_spin_μB": 0, "structure_in_HSE06": "One Pt lies between the sites, with 6 O at 2.00 to 2.35 Å and 2 Al at 2.30 Å.", "relaxation_energy_eV": {"HSE06": 1.9, "DD-r²SCAN": 2.03, "HISS": 2.07, "r²SCAN": 1.77}, "phonon_energy_meV": {"HSE06": 20, "DD-r²SCAN": 20, "HISS": 20, "r²SCAN": 21}, "Huang_Rhys_factor": {"HSE06": 81.0, "DD-r²SCAN": 87.0, "HISS": 88.0, "r²SCAN": 69.0}}, {"charge": 1, "net_spin_μB": 1, "structure_in_HSE06": "One Pt lies between the sites, with 6 O at 2.02 to 2.48 Å and 3 Al at 2.19 to 2.58 Å. Of the host's other atoms, these have drawn apart: O–Al from 1.86 to 2.48 Å.", "relaxation_energy_eV": {"HSE06": 1.96, "DD-r²SCAN": 2.1, "HISS": 2.1, "r²SCAN": 1.9}, "phonon_energy_meV": {"HSE06": 21, "DD-r²SCAN": 22, "HISS": 22, "r²SCAN": 22}, "Huang_Rhys_factor": {"HSE06": 77.0, "DD-r²SCAN": 81.0, "HISS": 81.0, "r²SCAN": 71.0}}], "electron_capture": {"reaction": "Pt_i(+2) + e⁻ → Pt_i(+1)", "centre": "attractive", "energy_released_eV": {"HSE06": 4.29, "DD-r²SCAN": 5.38, "HISS": 4.93, "r²SCAN": 4.19}, "barrier_on_the_curves_eV": {"DD-r²SCAN": "over 2.5", "HISS": "over 2.5"}, "Marcus's_barrier_eV": {"HSE06": 0.72, "DD-r²SCAN": 1.32, "HISS": 0.97, "r²SCAN": 0.75}, "emitted_light_eV": {"HSE06": 2.33, "DD-r²SCAN": 3.28, "HISS": 2.82, "r²SCAN": 2.29}, "its_width_at_0_K_eV": {"HSE06": 0.58, "DD-r²SCAN": 0.59, "HISS": 0.59, "r²SCAN": 0.61}, "absorbed_light_that_frees_the_carrier_eV": {"HSE06": 6.2, "DD-r²SCAN": 7.41, "HISS": 6.99, "r²SCAN": 5.96}, "doubts_on_the_cross_section": "An attractive centre often captures much faster through its hydrogen-like states.", "direct_multiphonon_cross_section_at_300_K_cm²": {"HSE06": 2.9e-23, "DD-r²SCAN": "under 1e-24", "HISS": "under 1e-24", "r²SCAN": 2e-22}, "in_HSE06": {"coupling_eV_per_u½Å": 0.0099, "coupling_taken_at": "Pt_i(+1)", "Sommerfeld_factor_at_300_K": 20.0, "coefficient_at_300_K_cm³_per_s": 5.4e-16, "cross_section_cm²": {"150 K": 8.1e-24, "450 K": 1.4e-22}, "its_activation_energy_near_300_K_eV": 0.08}}, "hole_capture": {"reaction": "Pt_i(+1) + h⁺ → Pt_i(+2)", "centre": "repulsive", "energy_released_eV": {"HSE06": 3.82, "DD-r²SCAN": 4.77, "HISS": 4.52, "r²SCAN": 2.96}, "Marcus's_barrier_eV": {"HSE06": 0.46, "DD-r²SCAN": 0.88, "HISS": 0.71, "r²SCAN": 0.17}, "emitted_light_eV": {"HSE06": 1.92, "DD-r²SCAN": 2.74, "HISS": 2.45, "r²SCAN": 1.19}, "its_width_at_0_K_eV": {"HSE06": 0.6, "DD-r²SCAN": 0.62, "HISS": 0.62, "r²SCAN": 0.6}, "absorbed_light_that_frees_the_carrier_eV": {"HSE06": 5.78, "DD-r²SCAN": 6.87, "HISS": 6.62, "r²SCAN": 4.86}, "doubts_on_the_cross_section": "The coupling along the line is very weak, as it is where symmetry forbids it, so other vibrations, or a band just past the edge, may carry the capture.", "direct_multiphonon_cross_section_at_300_K_cm²": {"HSE06": 1.1e-24, "DD-r²SCAN": "under 1e-24", "HISS": "under 1e-24", "r²SCAN": 2.6e-21}, "in_HSE06": {"coupling_eV_per_u½Å": 0.0034, "coupling_taken_at": "Pt_i(+2)", "Sommerfeld_factor_at_300_K": 0.0013, "coefficient_at_300_K_cm³_per_s": 8.5e-18, "cross_section_cm²": {"150 K": "under 1e-24", "450 K": 1.9e-23}}}, "agreement_between_methods": {"the_level_lies": {"in the gap's lower half": "HSE06, DD-r²SCAN, HISS and r²SCAN"}, "the_lower_barrier_on_the_curves_is": {"the hole's": "HSE06, DD-r²SCAN, HISS and r²SCAN"}, "the_electron's_capture_is": {"inverted": "HSE06, DD-r²SCAN, HISS and r²SCAN"}, "the_hole's_capture_is": {"inverted": "HSE06, DD-r²SCAN, HISS and r²SCAN"}, "range_of_λ_among_the_hybrids_as_percent_of_its_mean": 7}, "atoms_in_HSE06": {"orbital_that_takes_the_carrier": "By Löwdin's projections at x = 0.5 and one k-point, which can make like atoms differ, it has 55% on Pt1 (mostly d), 11% on O2 (mostly p), 10% on O4 (mostly p), 10% on O3 (mostly p) and 9% on O1 (mostly p), and 0% on the half of the atoms that is furthest from the defect.", "bonds_and_near_distances_that_change_most_Å_from_+2_to_+1": ["O3–Pt1 1.998 → 2.311", "Al2–O2 2.085 → 2.370", "O6–Al3 2.116 → 2.395", "O4–Al2 2.215 → 2.476", "Al1–O3 2.217 → 1.978", "O1–Pt1 1.996 → 2.234"], "columns": "atom | place at x = 0, in Å from the defect's middle | move to x = 1, in Å | moments at x = 0 and 1, in μB | Bader charges likewise", "nearest_atoms": ["Pt1 | 0.00 0.00 0.00 | -0.09 0.32 0.21 | 0.00 0.64 | 0.60 0.10", "O1 | 1.66 -0.01 -1.11 | 0.03 -0.05 0.02 | 0.00 0.08 | -1.49 -1.61", "O2 | -1.66 0.01 1.12 | -0.24 0.04 0.01 | 0.00 0.09 | -1.49 -1.52", "O3 | -0.90 -1.45 -1.04 | -0.01 0.05 -0.06 | 0.00 0.08 | -1.49 -1.63", "O4 | 0.90 1.45 1.04 | 0.20 0.22 0.09 | 0.00 0.08 | -1.49 -1.51", "Al1 | -0.06 0.16 -2.30 | 0.01 -0.17 0.10 | 0.00 0.00 | 2.57 2.58", "Al2 | 0.05 -0.16 2.30 | 0.08 -0.12 0.01 | 0.00 -0.01 | 2.57 2.53", "Al3 | -0.03 2.88 0.16 | 0.05 0.03 0.07 | 0.00 0.00 | 2.59 2.58"]}, "curves_in_HSE06": {"columns": "x | Q in u½Å | the cell's energy in eV above its own minimum, of Pt_i(+2) | of Pt_i(+1). Brackets mark a point that the curve leaves out, as one charge's electrons are changing their state there or before it, and a dash one that wasn't obtained.", "points": ["-0.95 | -6.02 | 2.633 | 5.623", "-0.74 | -4.68 | 1.438 | 4.294", "-0.52 | -3.31 | 0.643 | 3.261", "-0.30 | -1.89 | 0.185 | 2.433", "0.00 | 0.00 | 0.000 | 1.568", "0.25 | 1.58 | 0.102 | 0.967", "0.50 | 3.16 | 0.385 | 0.471", "0.75 | 4.74 | 0.847 | 0.128", "1.00 | 6.32 | 1.508 | 0.000", "1.50 | 9.50 | 3.524 | 0.616", "1.75 | 11.04 | 4.849 | 1.411", "2.00 | 12.63 | (6.425) | 2.603"]}, "host_crystal": {"primitive_cell_Å": ["-4.7596 0.0000 0.0000", "2.3798 -4.1219 0.0000", "-2.3798 1.3740 4.3321"], "supercell_matrix": [[-2, -3, -1], [0, 2, -1], [3, 0, -1]], "nearest_image_Å": 12.7, "means_over_directions_in_r²SCAN": {"optical_permittivity": 3.1, "static_permittivity": 10.1, "mean_longitudinal_optical_phonon_meV": 108}, "masses_of_one_band_and_valley_in_HSE06": {"electron": {"density_of_states": 0.38, "harmonic_mean": 0.38}, "hole": {"density_of_states": 2.1, "harmonic_mean": 0.9}}}, "notes_on_the_results": {"notes_with_values_in_HSE06_unless_they_name_another_method": ["In HISS the bound on the electron's barrier holds only on this straight line. Two parabolas with the mean relaxation energy would cross at under half that height, so a bent path may be far lower."]}, "run_times": ["HSE06 relaxation and search for lower electronic states in our DFT code, 3 runs (191 atoms): 24 to 30 s each on one H100.", "HSE06 in our DFT code: both charges' relaxations, the points of both curves, and the searches for lower electronic states (191 atoms): 176 s on one H100.", "HSE06 relaxation of the perfect supercell, and band edges in the primitive cell, in our DFT code (190 atoms): 22 s on one H200.", "HSE06 electron–phonon couplings with the band edges in our DFT code (191 atoms): 150 s on one H100.", "DD-r²SCAN in our DFT code: both charges' relaxations, the points of both curves, and the searches for lower electronic states (191 atoms): 267 s on one H100.", "DD-r²SCAN relaxation of the perfect supercell, and band edges in the primitive cell, in our DFT code (190 atoms): 15 s on one H100.", "HISS in our DFT code: both charges' relaxations, the points of both curves, and the searches for lower electronic states (191 atoms): 234 s on one H100.", "HISS relaxation of the perfect supercell, and band edges in the primitive cell, in our DFT code (190 atoms): 28 s on one H200.", "r²SCAN in our DFT code: both charges' relaxations, the points of both curves, and the searches for lower electronic states (191 atoms): 840 s on 32 vCPUs (AMD EPYC 9755).", "r²SCAN relaxation of the perfect supercell, and band edges in the primitive cell, in our DFT code (190 atoms): 20 s on 32 vCPUs (Intel Xeon)."]}